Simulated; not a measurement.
{"formula": "La4Ge3S12", "space_group": "R3c", "property": "surface energy and band edges", "of": {"face": "(0 2 -2 1)", "terminations": ["LaS, with S at 0.46 Å, 2 S at 0.74 Å, half a plane of S at 0.85 Å and S at 1.01 Å beneath it as cut", "half a plane of S, with half a plane of S at 0.24 Å and Ge at 1.02 Å beneath it as cut"]}, "method": {"name": "r²SCAN on a slab", "program": "dft"}, "notes": ["The cut isn't flat, but goes round some atoms.", "The slab's two sides differ, so its energy and stress are their means, and any pair of numbers is in the order of the terminations.", "The slab is bare and stoichiometric. A learned potential (PET-OMat) chose its cut.", "The remaining notes are on the crystal's structure and ground state.", "The gap in r²SCAN is typically 20 to 30% too narrow, by our tests."], "caution": "Some of these results are doubtful; see the notes after them.", "structure": {"cell": {"a": 19.599, "c": 8.142}, "sites": [["La", "6a", 0, 0, 0], ["La", "18b", 0.0032, 0.2311, 0.2056], ["Ge", "18b", 0.1462, 0.4667, 0.3222], ["S", "18b", 0.0633, 0.3946, 0.5182], ["S", "18b", 0.0857, 0.2011, 0.501], ["S", "18b", 0.1242, 0.0606, 0.7506], ["S", "18b", 0.1539, 0.3794, 0.1645]], "relaxed_in": "r²SCAN", "starting_structure": "a calculated one from the Materials Project", "slab": {"atoms": 114, "thickness_A": 17.6, "surface_cell": {"a": 12.55, "b": 12.55, "gamma": 102.7}}}, "values": {"mean_surface_energy_J_per_m2": null, "ionisation_energy_eV": null, "electron_affinity_eV": null}, "ground_state": {"method": "r²SCAN", "program": "dft", "energy_above_hull_meV_per_atom": 0, "magnetic_order": "none"}, "notes_on_the_results": {"notes": ["As cut, the slab has an electric field inside, from a polar cut or from charge that passes between its sides, and it wasn't relaxed. Another termination of this face needn't have one. Such a field tilts a slab's levels, and makes its energy depend on its thickness. So its figures are unreliable, and none is given as a value.", "The cut breaks 10.4 La–S (2.93 to 3.59 Å) and 2.6 Ge–S (2.20 to 2.25 Å) bonds per nm², besides 1.3 La–S (3.79 Å) contacts, for the two new faces together."], "on_the_method": {"known_error": "None applies, since it gives no value."}}, "run_times": {"this_property": ["The learned potential PET-OMat, first guess at the structure, which DFT may not use (38 atoms): 9 s on 4 vCPUs (AMD EPYC).", "The learned potential PET-OMat, screening and relaxations of candidate slabs, 6 runs: from 87 s (at most 128 atoms, 1 face) to 8.2 min (at most 128 atoms, 11 faces) on 16 vCPUs (AMD EPYC), summing to 22 min.", "r²SCAN relaxation in a fixed cell, 7 runs (cell with vacuum): from 40 s (76 atoms, 4 k-points, 5 steps) to 2.1 min (114 atoms, 4 k-points, 8 steps) on 16 vCPUs (AMD EPYC), summing to 9.5 min.", "r²SCAN single point, 30 runs: from 22 s (76 atoms, 4 k-points, cell with vacuum) to 8.1 min (114 atoms, 25 k-points, cell with vacuum) on 16 vCPUs (AMD EPYC), summing to 71 min.", "r²SCAN single point, 3 runs (38 atoms): from 44 s (16 k-points) to 58 s (18 k-points) on 4 vCPUs (AMD EPYC), summing to 2.6 min.", "r²SCAN single point (190 atoms, 15 k-points, cell with vacuum): 4.0 min on 32 vCPUs (AMD EPYC).", "r²SCAN single point with band energies, 4 runs: from 13 s (38 atoms, 3×3×3 k-mesh, bands at 1 k-point) to 5.1 min (114 atoms, 6 k-points, bands at 17 k-points, cell with vacuum) on 16 vCPUs (AMD EPYC), summing to 13 min.", "HSE06 single point with band energies (38 atoms, 3×3×3 k-mesh, bands at 2 k-points): 1.7 min on 32 vCPUs (AMD EPYC).", "HSE06 single point, 2 runs (76 atoms, cell with vacuum): 2.5 min (2 k-points) and 3.3 min (4 k-points) on 16 vCPUs (AMD EPYC).", "Together these used 36 vCPU-hours.", "These runs were for 10 cuts of its faces together."]}}